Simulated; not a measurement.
{"formula": "SrCa3IrO6", "space_group": "C2", "property": "relaxed structure and formation energy", "method": {"name": "r²SCAN", "program": "Our DFT code, and our DFT code for spin–orbit coupling, in r²SCAN's locally collinear form", "known_error": "On oxides and halides in our tests, it missed measured formation enthalpies by 0.07 eV per atom and volumes by 1% on average. Its competing phases and elements may have used any of our builds. Put on one zero, their energies agreed within 0.13 meV per atom in nine of ten, but about one magnetic run in fifty ended in another state."}, "notes": ["A learned potential took the relaxation's first steps, and DFT finished it. No distortion of lower symmetry was looked for, except any that an order of spins or orbitals brings, so the crystal may be unstable against one.", "The values with spin–orbit coupling rest on a further run, with no atom moved and the spins started along c. All the others leave it out. In our tests on six compounds, our DFT code and VASP differed by 0.01 eV per atom on average in the coupling's effect on the formation energy.", "The hull is built from a list of measured and predicted phases of these elements, in the same method. Most of those were relaxed by a learned potential and then loosely by DFT, which in a few left the potential's cell as it was.", "In our tests the cohesive energies of 22 transition metals missed by 0.4 eV per atom on average, and a compound carries its elements' errors in proportion.", "A label such as Ca1 counts that element's sites, in the structure's order.", "The formation energy is relative to fcc Sr (ferromagnetic in r²SCAN, unlike the real metal; the moments lower that metal by about 8 meV per Sr atom), fcc Ca, fcc Ir and O₂ molecules.", "Our list of phases has no other structure of this formula, so none was compared.", "The relaxed crystal is itself among the listed phases, one from the Materials Project.", "Its gap is called direct or indirect in the zone of the magnetic cell, which is twice as large as the crystal's primitive cell and folds its bands.", "The magnetic orders were compared without spin–orbit coupling, which is strong on Ir, and can change which is lowest.", "r²SCAN can choose the wrong magnetic order, or give one to a crystal that really has none."], "caution": "Some of these results are doubtful; see the notes after them.", "values": {"formation_energy_eV_per_atom": -2.579, "energy_above_hull_meV_per_atom": 31, "cohesive_energy_eV_per_atom": 5.51, "band_gap_eV": 0.29, "gap_is_direct": false, "least_direct_gap_eV": 0.31, "density_g_per_cm3": 5.64, "volume_Å3_per_atom": 13.29, "magnetic_order": "antiferromagnetic", "kind_of_order_is_decided_in_this_method": false, "net_moment_μB_per_formula_unit": 0.0, "formation_energy_with_spin_orbit_eV_per_atom": -2.594, "band_gap_with_spin_orbit_eV": 0.36, "dimensions_of_bonding": 3, "is_polar": true, "nearest_neighbours_Å": {"Ir–O": 2.01, "Ca–O": 2.3, "Sr–O": 2.49}, "neighbours": {"Sr": "8 O at 2.49 to 2.72 Å", "Ca1": "8 O (6 at 2.38 to 2.52 and 2 at 2.93 Å)", "Ca2 and Ca3": "6 O at 2.30 to 2.37 Å [distorted CaO₆ trigonal prism]", "Ca4": "8 O (6 at 2.40 to 2.46 and 2 at 2.85 Å)", "Ca5": "8 O at 2.38 to 2.87 Å", "Ir": "6 O (3 at 2.01, 2 at 2.05 and 1 at 2.07 Å) [IrO₆ octahedron]", "O1 and O6": "1 Ir at 2.01 Å, 4 Ca (3 at 2.35 to 2.51 and 1 at 2.85 to 2.87 Å) and 1 Sr at 2.49 to 2.58 Å", "O2": "1 Ir at 2.01 Å, 3 Ca (1 at 2.31, 1 at 2.51 and 1 at 2.93 Å) and 2 Sr at 2.50 and 2.56 Å", "O3 and O4": "1 Ir at 2.05 to 2.07 Å, 4 Ca at 2.30 to 2.66 Å and 1 Sr at 2.58 to 2.72 Å", "O5": "1 Ir at 2.05 Å, 3 Ca (1 at 2.34, 1 at 2.44 and 1 at 2.48 Å) and 2 Sr at 2.59 and 2.72 Å"}, "shortest_distances_of_other_pairs_Å": {"Ca–Ir": 2.8, "Sr–Ir": 3.17, "Ca–Ca": 3.4, "Sr–Ca": 3.44, "Sr–Sr": 3.81}, "lowest_mixture_of_other_formulas": [{"formula": "Sr2CaIrO6", "space_group": "P2_1/c", "share_of_atoms": 0.455, "formation_energy_eV_per_atom": -2.367, "structure_is_from": "the Materials Project"}, {"formula": "CaO", "space_group": "Fm-3m", "share_of_atoms": 0.39, "formation_energy_eV_per_atom": -3.219, "structure_is_from": "the Materials Project"}, {"formula": "Ca5Ir3O12", "space_group": "P-62m", "share_of_atoms": 0.13, "formation_energy_eV_per_atom": -2.159, "structure_is_from": "OQMD"}, {"formula": "Ir", "share_of_atoms": 0.026}], "energy_above_that_mixture_meV_per_atom": 31}, "structure": {"cell": {"a": 9.153, "b": 9.657, "c": 6.613, "beta": 90.58}, "sites": [["Sr", "4c", 0.1855, 0, 0.1335], ["Ca", "2a", 0, 0.3285, 0], ["Ca", "2a", 0, 0.6819, 0], ["Ca", "2b", 0, 0.1802, 0.5], ["Ca", "2b", 0, 0.5343, 0.5], ["Ca", "4c", 0.1826, 0.8577, 0.6359], ["Ir", "4c", 0.2469, 0.6812, 0.2536], ["O", "4c", 0.0639, 0.79, 0.3059], ["O", "4c", 0.0719, 0.0693, 0.7936], ["O", "4c", 0.1236, 0.5092, 0.1778], ["O", "4c", 0.1289, 0.3501, 0.6674], ["O", "4c", 0.2429, 0.751, 0.9609], ["O", "4c", 0.2484, 0.1201, 0.4559]], "relaxed_in": "r²SCAN", "before_relaxation": {"source": "a calculated one from the Materials Project", "space_group": "C2", "cell": {"a": 9.307, "b": 9.592, "c": 6.722, "beta": 91.25}, "sites": [["Sr", "4c", 0.1835, 0, 0.1357], ["Ca", "2a", 0, 0.3226, 0], ["Ca", "2a", 0, 0.6814, 0], ["Ca", "2b", 0, 0.1827, 0.5], ["Ca", "2b", 0, 0.5425, 0.5], ["Ca", "4c", 0.1803, 0.8609, 0.6391], ["Ir", "4c", 0.2477, 0.6829, 0.2521], ["O", "4c", 0.0611, 0.7875, 0.3075], ["O", "4c", 0.0681, 0.0743, 0.7975], ["O", "4c", 0.127, 0.5089, 0.1795], ["O", "4c", 0.128, 0.3533, 0.6727], ["O", "4c", 0.2396, 0.7512, 0.9586], ["O", "4c", 0.2443, 0.1198, 0.4597]]}}, "notes_on_the_results": {"notes": ["The lowest orders lie so close that the rougher and the final runs rank them differently, so the kind of order isn't decided.", "Through its 8 O, Sr shares faces with 4 Ca and 2 Ir, edges with 1 Sr and 6 Ca, and corners with 2 Sr, 4 Ca and 2 Ir. Through its 6 to 8 O, each Ca shares faces with 0 to 4 Sr, 0 to 4 Ca and 2 Ir, edges with 0 to 4 Sr and 5 to 7 Ca, and corners with 0 to 4 Sr, 2 to 6 Ca and 0 to 2 Ir. Through its 6 O, Ir shares faces with 2 Sr and 6 Ca, and corners with 2 Sr and 4 Ca.", "Spin–orbit coupling changes the gap by at most a third, and on average narrows the direct gaps by under a third of the least one, so the bands are taken not to be inverted by it.", "Without a U, the gap in r²SCAN of a compound with moments on an open d shell can be several times too narrow.", "Spin–orbit coupling takes its largest spin moment from 0.46 to 0.14 μB.", "The two runs' gaps are 0.36 eV with the coupling and 0.31 eV without it. The gap with the coupling is given as it stands, so its difference from the ground state's own gap includes the change of PAW data. With the coupling, single spins ended up to 73° from their starting order and axis, so its changes include that.", "With spin–orbit coupling, Ir's spin density can point many ways within each atom, and r²SCAN has no unique form for that. The run with it takes the locally collinear form, which follows the spin's direction at each point. The gap and Ir's spin can depend strongly on that choice, and on the code. The projected form, which is our DFT code's default and takes only the spin along one axis, tends to give narrower gaps, and the multicollinear form wider ones. None is known to be the most accurate. We haven't tested this form's energies or densities of states against another code."]}, "run_times": {"relaxation_and_ground_state": ["The learned potential PET-MAD, first guess at the structure, which DFT may not use (22 atoms): 14 s on 4 vCPUs (AMD EPYC).", "Our DFT code, r²SCAN single point, 2 runs (22 atoms): 26 s (75 k-points, light settings) and 59 s (32 k-points, spin-polarised) on 4 vCPUs (AMD EPYC).", "Our DFT code, r²SCAN single point, 16 runs (spin-polarised): from 19 s (22 atoms, 75 k-points, light settings) to 2.4 min (44 atoms, 180 k-points) on 16 vCPUs (AMD EPYC), summing to 14 min.", "Our DFT code, r²SCAN relaxation, 2 runs (spin-polarised): 85 s (22 atoms, 128 k-points, 7 steps) and 13 min (44 atoms, 180 k-points, 14 steps) on 16 vCPUs (AMD EPYC).", "Our DFT code, r²SCAN single point with band energies, 2 runs (44 atoms, 180 k-points, spin-polarised): 3.8 min (bands at 31 k-points) and 4.9 min (bands at 101 k-points) on 16 vCPUs (AMD EPYC).", "Our DFT code, r²SCAN single point with band energies (44 atoms, 24 k-points, bands at 13 k-points, spin-polarised): 75 s on 16 vCPUs (Intel Xeon).", "Our DFT code, r²SCAN+SOC single point with band energies (44 atoms, 24 k-points, bands at 13 k-points, with a search for the band edges over many further k-points): 6.6 min on 16 vCPUs (Intel Xeon).", "Together these used 12 vCPU-hours."]}}